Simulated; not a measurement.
{"formula": "NbVF6", "space_group": "P-1", "property": "effective masses", "method": {"name": "r²SCAN+U without spin–orbit coupling or phonons, as the bare bands' conductivity masses, averaged over each edge's carriers at 300 K", "program": "The DFT code and BoltzTraP2 26.3.1"}, "notes": ["A carrier's mass is the harmonic mean over directions.", "The distance to the next band is the least at one k-point, among the states within 0.1 eV of the edge.", "A density-of-states mass is that of one band with both spins which would hold as many carriers.", "The moments are held in their order, which a real crystal may have lost at 300 K. Another order, even of nearly the same energy, can halve or double a heavy mass.", "These masses can depend strongly on the U, and with the same U two codes differed by a quarter in one of our tests. Real carriers in such a crystal may hop as small polarons, which are left out.", "Coordinates of k are in the reciprocal axes of the conventional cell.", "The remaining notes are on the crystal's structure and ground state.", "r²SCAN+U can choose the wrong magnetic order, or give one to a crystal that really has none."], "caution": "Some of these results are doubtful; see the notes after them.", "structure": {"cell": {"a": 5.246, "b": 5.258, "c": 5.531, "alpha": 64.71, "beta": 63.35, "gamma": 61.99}, "sites": [["Nb", "1a", 0, 0, 0], ["V", "1h", 0.5, 0.5, 0.5], ["F", "2i", 0.1474, 0.341, 0.7678], ["F", "2i", 0.2277, 0.8493, 0.2681], ["F", "2i", 0.3723, 0.7544, 0.7576]], "relaxed_in": "r²SCAN+U (U = 1 eV on V)", "starting_structure": "a calculated one from the Materials Project"}, "values": {"electron_mass_mₑ": 9.4, "electron_masses_by_direction_mₑ": {"at 10° from the normal to the bc plane": 7.1, "at 32° from c": 7.9, "at 33° from the normal to the ab plane": 19}, "electron_density_of_states_mass_mₑ": 14, "effective_density_of_conduction_states_at_300_K_per_cm3": 1.3e+21, "conduction_bottom_at": "zone-boundary point k = (0, 0.5, 0)", "distance_to_the_next_conduction_band_of_its_spin_eV": 0.0, "distance_to_the_conduction_bottom_of_the_other_spin_eV": 0.55, "hole_mass_mₑ": 6.0, "hole_masses_by_direction_mₑ": {"at 29° from the normal to the ac plane": 4.8, "at 7° from a": 5.4, "at 44° from c": 9.6}, "hole_density_of_states_mass_mₑ": 5.8, "effective_density_of_valence_states_at_300_K_per_cm3": 3.5e+20, "valence_top_at": "near k = (0, 0.1, 0.14)", "distance_to_the_next_valence_band_of_its_spin_eV": 0.49, "distance_to_the_valence_top_of_the_other_spin_eV": "over 3"}, "ground_state": {"method": "r²SCAN+U", "program": "dft", "energy_above_hull_meV_per_atom": 5, "magnetic_order": "ferromagnetic"}, "notes_on_the_results": {"notes": ["Holes, whose edge lies at a point near k = (0, 0.1, 0.14): 4.77 mₑ at 29° from the normal to the ac plane, 5.37 at 7° from a and 9.63 at 44° from c, with a harmonic mean of 6.00. Their density-of-states mass, that of one band with both spins which would hold as many carriers as all their valleys do, is 5.83 mₑ. At the edge's own wavevector, the next band of its spin lies 0.83 eV lower. Among the states within 0.1 eV of the edge, that vertical distance falls to about 0.49 eV. The other spin's edge lies about 5.79 eV lower.", "HSE06 puts the conduction bottom near k = (0.5, 0.25, 0.25), so the electrons' masses may differ from these.", "HSE06 puts the valence top at Γ, so the holes' masses may differ from these.", "The gap of these bands, 0.54 eV, is well under HSE06's, 1.75, but HSE06 can overstate the gaps of such compounds, so either may be the nearer.", "The real crystal may be a metal, without these band edges.", "The remaining notes are on the crystal's structure and ground state.", "The crystal's relaxation began in space group R-3 with 8 atoms in the primitive cell, and didn't keep that symmetry.", "The crystal has moments on Nb, which has no U, and in our tests on such compounds the gap in r²SCAN+U was typically a third of HSE06's."], "on_the_method": {"known_error": "We have no test on magnets or on bands as narrow as its electrons' and holes', whose masses depend strongly on the functional and the U, and whose real carriers often hop as small polarons."}}, "run_times": {"this_property": ["r²SCAN+U single point with band energies, 6 runs (8 atoms, 7×7×7 k-mesh, spin-polarised): from 11 s (bands at 2 k-points) to 69 s (bands at 308 k-points) on 16 vCPUs, summing to 2.9 min.", "BoltzTraP2, band interpolation and Boltzmann transport (8 atoms, 3 bands, 767 irreducible k-points): 20 s on 4 vCPUs (AMD EPYC).", "Together these used 47 vCPU-minutes."]}}